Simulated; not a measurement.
{"formula": "BaCa3Zn4", "space_group": "P4/mmm", "property": "plasma frequency and Fermi velocity", "method": {"name": "r²SCAN", "program": "The DFT code and BoltzTraP2 26.3.1", "known_error": "In our tests on 28 metals, its plasma frequencies missed the measured ones by 13% in the median and were mostly too high, most of all in the magnets Fe and FeSn, at 1.7 and 2.6 times the measured."}, "notes": ["BoltzTraP2 interpolated the bands from 630 irreducible k-points. The sums over the Fermi surface are at 300 K, without spin–orbit coupling. The plasma frequency is Drude's, unscreened. All electrons are taken to have one mean free path λ, which isn't calculated. Correlations that make electrons heavier are left out."], "values": {"plasma_frequency_eV": 4.36, "rms_fermi_velocity_1e5_m_per_s": 5.3, "resistivity_times_mean_free_path_1e-16_ohm_m2": 14.7, "lowest_plasma_frequency_eV": 4.24, "highest_plasma_frequency_eV": 4.43, "resistivity_times_mean_free_path_along_best_axis_1e-16_ohm_m2": 14.2, "resistivity_times_mean_free_path_along_worst_axis_1e-16_ohm_m2": 15.7}, "structure": {"cell": {"a": 5.369, "c": 7.449}, "sites": [["Ba", "1a", 0, 0, 0], ["Ca", "1b", 0, 0, 0.5], ["Ca", "1c", 0.5, 0.5, 0], ["Ca", "1d", 0.5, 0.5, 0.5], ["Zn", "4i", 0, 0.5, 0.2774]], "relaxed_in": "r²SCAN", "starting_structure": "a calculated one from the Alexandria database"}, "ground_state": {"method": "r²SCAN", "program": "dft", "energy_above_hull_meV_per_atom": 69, "magnetic_order": "none"}, "notes_on_the_results": {"notes": ["The plasma frequency is 4.43 eV in the ab plane and 4.24 along c, with a root mean square of 4.36. On their own k-mesh, these sums have 0.70 states per eV and atom at the Fermi level.", "The resistivity times λ is 14.2 × 10⁻¹⁶ Ω m² in the ab plane and 15.7 along c, with a harmonic mean of 14.7."]}, "run_times": {"this_property": ["r²SCAN single point with band energies, 2 runs (8 atoms, 216 k-points): 8 s (bands at 48 k-points) and 24 s (bands at 105 k-points) on 4 vCPUs (AMD EPYC).", "r²SCAN single point with band energies, 5 runs (8 atoms, 216 k-points): from 10 s (bands at 245 k-points) to 14 s (bands at 320 k-points) on 16 vCPUs (AMD EPYC), summing to 62 s.", "BoltzTraP2, band interpolation and Boltzmann transport, 4 runs (8 atoms, 6 bands): from 5 s (48 irreducible k-points) to 8 s (630 irreducible k-points) on 4 vCPUs (AMD EPYC), summing to 25 s.", "Together these used 20 vCPU-minutes."]}}